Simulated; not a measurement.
{"formula": "Sc6MgFe2", "space_group": "Immm", "property": "magnetic ground state among collinear orders", "method": {"name": "r²SCAN", "program": "dft", "known_error": "On metals of V to Ni other than oxides and halides in our tests, it told rightly whether a magnet has a net moment or is an antiferromagnet in 82 of 96, made strong magnets' net moments 14% too large on average, and gave moments to 13 of 22 that have no magnetic order. Its competing phases and elements may have used any of our builds. Put on one zero, their energies agreed within 0.13 meV per atom in nine of ten, but about one magnetic run in fifty ended in another state."}, "notes": ["The moments are spins alone, and a site's is that within a sphere whose radius is about 0.4 of its atom's shortest bond.", "A label such as Sc1 counts that element's sites, in the structure's order.", "Moments that are too large can reverse the polarisation's sign, as they do in iron.", "r²SCAN puts the magnetic metals Cr, Fe and Co too low in energy beside many of their compounds, so one that has been made can seem unstable, most of all where that element is among its competing phases.", "In our tests r²SCAN made most magnetic metals' net moments too large, a few by over half. A weak moment can be several times too large, and even a large one may not be real."], "caution": "Some of these results are doubtful; see the notes after them.", "structure": {"cell": {"a": 8.911, "b": 8.928, "c": 9.643}, "sites": [["Sc", "8l", 0, 0.2116, 0.2356], ["Sc", "8m", 0.295, 0, 0.31], ["Sc", "8n", 0.2861, 0.1884, 0], ["Mg", "2a", 0, 0, 0], ["Mg", "2c", 0.5, 0.5, 0], ["Fe", "4g", 0, 0.3719, 0], ["Fe", "4j", 0.5, 0, 0.114]], "relaxed_in": "r²SCAN", "starting_structure": "a calculated one from the Alexandria database"}, "values": {"magnetic_order": "ferromagnetic", "kind_of_order_is_decided_in_this_method": true, "net_moment_μB_per_formula_unit": 1.82, "magnetisation_T": 0.11, "site_moments_μB": {"Sc1": -0.16, "Sc2": -0.22, "Sc3": -0.28, "Mg1": -0.03, "Fe1": 2.35, "Fe2": 2.08}, "spin_polarisation_at_fermi_level_percent": -12, "list_of_orders": [{"order": "parallel spins", "energy_meV_per_magnetic_atom": 0}, {"order": "spins opposed in none of the Fe2–Fe2 pairs at 2.20 Å, none of the Fe1–Fe2 pairs at 3.89 Å, half at 5.66 Å and none of the Fe1–Fe1 pairs at 6.64 Å", "energy_meV_per_magnetic_atom": 10.0}, {"order": "spins opposed in none of the Fe2–Fe2 pairs at 2.20 Å, none of the Fe1–Fe2 pairs at 3.89 Å, half at 5.66 Å and all of the Fe1–Fe1 pairs at 6.64 Å", "energy_meV_per_magnetic_atom": 10.7}, {"order": "spins opposed in all of the Fe2–Fe2 pairs at 2.20 Å, none of the Fe1–Fe2 pairs at 3.89 Å, half at 5.66 Å and none of the Fe1–Fe1 pairs at 6.64 Å", "energy_meV_per_magnetic_atom": 100}]}, "ground_state": {"method": "r²SCAN", "program": "dft", "energy_above_hull_meV_per_atom": 73}, "notes_on_the_results": {"notes": ["By their coarse meshes of k-points, the list's energies can be several meV off.", "The polarisation is averaged over about 0.1 eV, and is negative since it favours the minority spin.", "The crystal's relaxation moved far from the starting structure.", "The opposed moments on Sc are too small to count in the order's name, and over 0.5 μB they would make it ferrimagnetic.", "This is the lowest state found from 25 collinear starts. The list's distances and energies, per Fe, are from rougher runs with fewer k-points, on the structure relaxed from parallel spins. With the two compared states relaxed and with the full k-points, the best other state (spins opposed in none of the Fe2–Fe2 pairs at 2.20 Å, none of Fe1–Fe2 at 3.89 Å, half at 5.66 Å and all of Fe1–Fe1 at 6.64 Å) lies 7.1 meV per Fe higher. The list leaves out further states, from +32 up."]}}